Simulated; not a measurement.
{"formula": "Al2SbAs", "space_group": "P-4m2", "property": "a dopant's or impurity's charge states, levels and formation energy", "of": {"defect": "N on Sb's site"}, "series": ["Guests on Sb's site in Al2SbAs (P-4m2)", "N on Sb's site in different crystals"], "results": {"r²SCAN+rVV10": {"method": {"name": "r²SCAN+rVV10 supercell at one k-point, searched from several starting structures in PBEsol, corrected for its size, and set against HSE06's band edges, with the energies of the states that are stable or nearly so from a larger supercell of 96 atoms at four k-points", "program": "VASP 6.6.1 for the supercells and the alignment of the band edges, and our DFT code for the host's permittivities, gap in HSE06 and competing phases, with our own scripts for the search, the relaxations and the size correction", "known_error": "As it's run here, against 16 measured levels of s and p elements on a site (12 in Si or Ge), this method was 0.09 eV off on average, or 7% of the gap (34% at worst), where guessing mid-gap is 31% off. That passed our mark. It gave no value for 2 more. The tests of the method as it's run here weren't blind: the calculation, and our rules for which values count, were refined after results on those cases had been seen, though nothing was fitted to them. Formation energies were checked only for 8 interstitial 3d metals in Si, and were 0.43 eV (16%) from measured ones on average, and mostly too low.", "formation_energies": "They are VASP's, all raised by 0.20 eV, which is our DFT code's difference from it on single points at a charge of 0, each with its own elements. That is because VASP's PAW files here are lighter."}, "values": {"host_band_gap_in_HSE06_eV": 1.33, "stable_charges": [0], "transition_levels": [], "formation_energy_with_fermi_level_at_valence_band_top_eV": {"0": 2.5, "-1": 3.96, "-2": 5.68}, "formation_energy_with_fermi_level_in_mid_gap_eV": 2.5, "growth_for_these_energies": {"favours_the_defect": "most", "chemical_potentials_from_elements_at_0_K_eV": {"N": -2.87, "Sb": 0.0}, "in_equilibrium_with": ["the phases into which the crystal would decompose, in its place", "solid AlSb from the Materials Project", "solid AlN from the Materials Project"]}}, "bader_charges": {"method": "Bader's partition of r²SCAN+rVV10's density in our DFT code, on VASP's structures and spins, in units of e. They are usually much smaller than formal charges.", "by_the_cell's_charge": {"0": {"guest": -2.46, "atom_that_it_replaces": -1.91, "nearest_neighbours": [{"element": "Al", "count": 4, "mean_charge": 2.05, "in_the_perfect_crystal": 1.98}]}}}, "second_code": {"method": "Our DFT code repeated the stable states in r²SCAN+rVV10 as single points on VASP's structures and spins, with its own PAW files and its own energies of the elements. It then searched each for a lower electronic state, with the spin free and the atoms held. The structures, the band edges, any change in a larger supercell and any hydrogen-like estimate are taken from the first calculation, so those aren't checked.", "formation_energy_from_the_elements_in_mid_gap": {"dft_eV": -0.37, "difference_as_percent": 35.4}, "search_by_charge": {"0": "It found no state more than 0.05 eV lower."}}}, "HSE06": {"method": {"name": "HSE06 supercell at one k-point, with the atoms relaxed from where r²SCAN+rVV10 left them after a search in PBEsol, and corrected for its size, with r²SCAN+rVV10's changes of energy in a larger supercell of 96 atoms at four k-points", "program": "Our DFT code, after the semilocal runs in VASP 6.6.1, with our own scripts for the search, the relaxations and the size correction", "known_error": "As it's run here, against 18 measured levels of s and p elements on a site (13 in Si or Ge), this method was 0.08 eV off on average, or 9% of the gap (36% at worst), and mostly too high, where guessing mid-gap is 32% off. That passed our mark. The tests of the method as it's run here weren't blind: the calculation, and our rules for which values count, were refined after results on those cases had been seen, though nothing was fitted to them."}, "values": {"host_band_gap_eV": 1.34, "stable_charges": [0], "transition_levels": []}}, "DD-RSH-CAM": {"method": {"name": "DD-RSH-CAM supercell at one k-point, with the atoms relaxed from where r²SCAN+rVV10 left them after a search in PBEsol, and corrected for its size, with r²SCAN+rVV10's changes of energy in a larger supercell of 96 atoms at four k-points", "program": "Our DFT code, after the semilocal runs in VASP 6.6.1, with our own scripts for the search, the relaxations and the size correction", "known_error": "As it's run here, against 16 measured levels of s and p elements on a site (13 in Si or Ge), this method was 0.10 eV off on average, or 10% of the gap (42% at worst), and mostly too high, where guessing mid-gap is 31% off. That passed our mark. It gave no value for 2 more. The tests of the method as it's run here weren't blind: the calculation, and our rules for which values count, were refined after results on those cases had been seen, though nothing was fitted to them."}, "values": {"host_band_gap_eV": 1.42, "stable_charges": [0], "transition_levels": []}}}, "formation_energy_from_the_elements_in_mid_gap": {"about": "The guest comes from its element at 0 K, and any atom that it replaces returns to its own, so no compound limits their chemical potentials. The Fermi level is in the middle of HSE06's gap, and each method has its own lowest charge there. The elements have r²SCAN's structures and magnetic orders in each method, but for weak moments and moves worth under 0.05 eV, and any change that r²SCAN found in a larger supercell is added in each. Unless it's noted otherwise, the r²SCAN and rev-vdW-DF2 values are VASP's, shifted by our DFT code's difference from it on single points in r²SCAN. The HSE06 value comes from the same code and supercells as its levels, with no dispersion forces. The rev-vdW-DF2 value comes from single points in VASP on r²SCAN's structures and spins, at each charge within 0.5 eV of the lowest in r²SCAN. HSE06's and rev-vdW-DF2's formation energies haven't been checked against measurements. The shift of VASP's values is 0.20 eV upwards.", "r²SCAN+rVV10": {"program": "VASP, shifted towards our DFT code", "charge": 0, "energy_eV": -0.37}, "HSE06": {"program": "our DFT code", "charge": 0, "energy_eV": 0.0, "by_charge_with_fermi_level_at_valence_band_top_eV": {"0": 0.0}}, "rev-vdW-DF2": {"program": "VASP, shifted towards our DFT code", "charge": 0, "energy_eV": -0.88}, "agreement": {"on_the_sign": "too near zero to tell", "spread_eV": 0.88, "spread_as_percent_of_the_mean_size": 211}}, "explaining_quantities": {"about": "These are for the first supercell, and the charges that came out stable, except those whose energy is only an estimate. Each functional relaxes from the last one's structure, and stops once it's predicted to gain under 8 meV more (16 in r²SCAN, after its first step), so distances may be a few hundredths of an Å off its own minimum, or still the last one's. One k-point can split bonds that should be equal, by as much as 6% for a soft centre in a narrow gap, and so a splitting of that size doesn't show a real distortion. A guest's move off its site may be false too. Orbitals are Kohn–Sham ones at the supercell's one k-point, which misses the band edges, and count from that functional's own valence-band top with no correction for the cell's charge, so they aren't transition levels. The nearest atoms needn't all be bonded.", "host_band_edges_on_r²SCAN+rVV10's_structure_with_the_mean_potentials_aligned": {"r²SCAN+rVV10": {"valence_band_top_eV": 0.0, "conduction_band_bottom_eV": 1.02}, "HSE06": {"valence_band_top_eV": -0.25, "conduction_band_bottom_eV": 1.08}}, "host_static_permittivity_in_r²SCAN_principal_values": [11.1, 11.1, 11.2], "r²SCAN+rVV10": {"moments_and_shares": "within VASP's atomic spheres", "nearest_atoms_of_the_replaced_atom_Å": {"Al": [2.63, 2.63, 2.63, 2.63]}, "by_charge": {"0": {"no_atom_moved_in_this_functional": true, "nearest_atoms_Å": {"Al": [2.03, 2.03, 2.04, 2.04]}, "guest_off_its_site_Å": 0.02, "largest_move_of_a_host_atom_Å": 0.61, "the_cell's_moment_μB": 0, "highest_filled_orbital": {"eV": -0.21, "percent_on_the_guest": 0}, "lowest_empty_orbital": {"eV": 1.45, "percent_on_the_guest": 10}}}}, "HSE06": {"moments_and_shares": "Hirshfeld's and Voronoi's, in our DFT code", "nearest_atoms_of_the_replaced_atom_Å": {"Al": [2.62, 2.62, 2.63, 2.63]}, "by_charge": {"0": {"nearest_atoms_Å": {"Al": [2.03, 2.03, 2.03, 2.04]}, "guest_off_its_site_Å": 0.01, "largest_move_of_a_host_atom_Å": 0.6, "the_cell's_moment_μB": 0, "highest_filled_orbital": {"eV": -0.26, "percent_on_the_guest": 0}, "lowest_empty_orbital": {"eV": 1.8, "percent_on_the_guest": 6}}}}, "DD-RSH-CAM": {"moments_and_shares": "Hirshfeld's and Voronoi's, in our DFT code", "nearest_atoms_of_the_replaced_atom_Å": {"Al": [2.62, 2.62, 2.63, 2.63]}, "by_charge": {"0": {"nearest_atoms_Å": {"Al": [2.02, 2.03, 2.03, 2.03]}, "guest_off_its_site_Å": 0.01, "largest_move_of_a_host_atom_Å": 0.61, "the_cell's_moment_μB": 0, "highest_filled_orbital": {"eV": -0.25, "percent_on_the_guest": 0}, "lowest_empty_orbital": {"eV": 1.85, "percent_on_the_guest": 7}}}}}, "structure": {"host": {"relaxed_in": "r²SCAN+rVV10", "relaxed_by": "our DFT code", "cell": {"a": 4.179, "c": 5.918}, "sites": [["Al", "2g", 0, 0.5, 0.2691], ["Sb", "1a", 0, 0, 0], ["As", "1c", 0.5, 0.5, 0.5]], "starting_structure": "an ordered model of a disordered alloy, made by putting other elements into a structure from the Materials Project or the Crystallography Open Database and relaxing it with the learned potential PET-OMat"}, "defect_in_r²SCAN+rVV10": {"supercell_vectors_Å": [[-4.179, -8.358, -5.918], [4.179, -8.358, 5.918], [-8.358, 4.179, 5.918]], "the_16_nearest_atoms_from_the_guest_by_charge_Å": {"0": [["Al", -1.64, 0.01, -1.2], ["Al", 1.63, 0.0, -1.21], ["Al", -0.01, 1.65, 1.2], ["Al", -0.01, -1.65, 1.19], ["As", -1.98, -2.01, 2.81], ["As", 2.0, 1.99, 2.81], ["As", 2.01, -2.0, -2.81], ["As", -1.98, 2.03, -2.81], ["As", 2.02, 2.0, -2.8], ["As", -1.99, -2.01, -2.82], ["As", 2.01, -2.02, 2.81], ["As", -2.01, 2.0, 2.83], ["Sb", -4.03, 0.04, 0.05], ["Sb", 4.07, -0.03, -0.06], ["Sb", 0.03, 4.1, 0.02], ["Sb", -0.04, -4.1, 0.01]]}}}, "notes": {"on all the methods": ["Charges from +2 to −2 were calculated, in a supercell of 48 atoms whose images lie 11.1 Å apart. There, at one mean-value k-point, away from Γ, VASP relaxed 36 defect structures with PBEsol, and then, with r²SCAN+rVV10, the best at each charge that the defect held. A relaxation stops, often at its first step in the second functional, once it is predicted to gain under 4 meV more in the first or 8 meV in the second (16 after its first step), and that gain is counted. One that runs out of steps may have up to 50 meV left. The size correction (after Kumagai and Oba) uses a static permittivity of 11.1 to 11.2 by axis. Of the structures in PBEsol, 16 began from random distortions, at charges of 0 and −1, and one of these came to no usable end. Where PBEsol left other forms near the best there, the lowest few were relaxed in r²SCAN+rVV10 too. Last, two in PBEsol began from the best structure of a nearby charge. That stage found no clearly lower state that is counted.", "An electron that might trap itself beside it wasn't sought.", "Only the nearest neighbours are listed, so longer bonds may be left out.", "Every value leaves out spin–orbit coupling, which in r²SCAN+rVV10 narrows the host's gap by 0.17 eV (17%).", "The host was relaxed with its symmetry kept. On a coarser k-mesh that both codes took, VASP's gap with the supercell's PAW files differs from our DFT code's in HSE06 by +0.025 eV (+1.9%), and in DD-RSH-CAM by +0.101 eV (+7.2%). The conduction-band bottom is set by our DFT code's gap, so depths below it from VASP's cells would change by as much against VASP's own.", "DD-RSH-CAM's share of exact exchange comes from the electronic permittivity in r²SCAN, and wasn't made self-consistent. Fitted to the screening in the random-phase approximation on r²SCAN's bands, its inverse range is 1.17 Å⁻¹.", "The search can still miss a lower structure. In 91 settled defects of a random sample, twelve further random starting structures at each charge that they held lowered the least energy at some Fermi level by over 0.1 eV in 11, in r²SCAN's first supercell. The median of those falls was 0.4 eV (17% of the gap), and the largest 1.9 eV. Counting unstable charges too, 27 of 424 states fell by over 0.1 eV. This record's values include no such further random structures.", "To scale any error here, 0.1 eV is 7.5% of this crystal's gap in HSE06. The tests and other runs of ours that the methods' notes cite mostly used earlier builds of the programs."], "on r²SCAN+rVV10": ["Aligned by the mean electrostatic potential, HSE06's valence-band top lies 0.25 eV below r²SCAN+rVV10's, and its conduction-band bottom 0.06 eV above r²SCAN+rVV10's, whose gap is 1.02 eV with the supercell's settings. Unless it is said below, a deep level stays put while those edges move, so its depth changes by that edge's shift.", "With r²SCAN+rVV10, VASP also relaxed the states that are stable or nearly so in a larger supercell, of 96 atoms whose images lie 14.5 Å apart, and corrected them likewise. That changed their energies by −0.08 eV at 0 and −0.16 eV at −1. In that cell they and the perfect crystal were last relaxed with four k-points in place of one, which by itself changed their energies by up to 0.02 eV. The results include those changes, while the structures are the first cell's. Any other charge takes the change of the nearest one that was repeated. Counting from the valence-band top, the first cell alone gave no level in the gap.", "The defect is neutral at every Fermi level, with no level in the gap. No negative state was found to be stable in the gap (though the crossing (0/−1) lies only 0.13 eV inside the conduction band).", "At a charge of 0, it has 4 Al at 2.04 Å, where Sb had 4 Al at 2.63 Å.", "These energies put the crystal 37 meV per atom above its competing phases of other formulas, so it is taken as level with them, which narrows the chemical potentials' range or fixes them.", "With the Fermi level at the valence-band top, the formation energy is 3.88 eV at a charge of +2. By these runs that charge is never stable, and in a larger cell the defect may not keep it.", "N₂ is taken as no richer than at 1000 K and 1 bar, and all else is at 0 K.", "The chemical potentials rest on energies at 0 K in r²SCAN+rVV10, by our DFT code, of the elements, the host and any competing phases, each relaxed within its symmetry and searched for lower magnetic states in small cells. Those phases were picked from lists of known and predicted crystals by earlier calculations and learned potentials' estimates, so one may have been missed. Unmeasured cells that seem to be only the host with a little of the guest weren't counted.", "The formation energy depends only on the difference between the two chemical potentials, and other pairs may give the same."], "on HSE06": ["Our DFT code then relaxed the perfect cell and four of the defect's structures in HSE06, on the same lattice but without dispersion forces. The perfect cell's atoms moved by up to 0.01 Å, which gained 0.01 eV, and the defect's structures were given the same moves beforehand. The valence-band top and the gap of 1.34 eV are HSE06's by our DFT code for the crystal's own cell, whose atoms were relaxed likewise, but on a k-mesh and with its symmetry kept. That widened the gap by 0.01 eV.", "At each structure's end our DFT code searched for a lower electronic state, with the net spin free. The atoms were held in that search, so it can miss a state that is lower only once they have moved. For the states that count it found none more than 0.03 eV lower.", "With r²SCAN+rVV10, VASP also relaxed the states that are stable or nearly so in a larger supercell, of 96 atoms whose images lie 14.5 Å apart, and corrected them likewise. That changed their energies by −0.08 eV at 0 and −0.16 eV at −1. In that cell they and the perfect crystal were last relaxed with four k-points in place of one, which by itself changed their energies by up to 0.02 eV. HSE06 wasn't run in that cell, and its energies at those charges are given the same changes. Any other charge takes the change of the nearest one that was repeated.", "The defect is neutral at every Fermi level, with no level found in the gap. No positive state was found to be stable in the gap. No negative state was found to be stable in the gap (though the crossing (0/−1) lies only 0.17 eV inside the conduction band).", "Counting from the valence-band top, the study from r²SCAN+rVV10's energies, in HSE06's gap of 1.33 eV on r²SCAN's structure, has no level in the gap.", "At a charge of 0, it has 4 Al at 2.03 Å, where Sb had 4 Al at 2.62 Å.", "The defect's own relaxation in HSE06 gained 0.02 eV at +2, 0.01 eV at 0, 0.01 eV at −1 and 0.01 eV at −2."], "on DD-RSH-CAM": ["Our DFT code then relaxed the perfect cell and four of the defect's structures in DD-RSH-CAM, on the same lattice but without dispersion forces. The perfect cell's atoms moved by up to 0.01 Å, which gained 0.01 eV, and the defect's structures were given the same moves beforehand. The valence-band top and the gap of 1.42 eV are DD-RSH-CAM's by our DFT code for the crystal's own cell, whose atoms were relaxed likewise, but on a k-mesh and with its symmetry kept. That widened the gap by 0.01 eV. DD-RSH-CAM's share of exact exchange falls from 100% at short range to 11% at long range, which is the inverse of the crystal's electronic permittivity, and is half way between at 0.4 Å.", "At each structure's end our DFT code searched for a lower electronic state, with the net spin free. The atoms were held in that search, so it can miss a state that is lower only once they have moved. For the states that count it found none more than 0.03 eV lower.", "With r²SCAN+rVV10, VASP also relaxed the states that are stable or nearly so in a larger supercell, of 96 atoms whose images lie 14.5 Å apart, and corrected them likewise. That changed their energies by −0.08 eV at 0 and −0.16 eV at −1. In that cell they and the perfect crystal were last relaxed with four k-points in place of one, which by itself changed their energies by up to 0.02 eV. DD-RSH-CAM wasn't run in that cell, and its energies at those charges are given the same changes. Any other charge takes the change of the nearest one that was repeated.", "The defect is neutral at every Fermi level, with no level found in the gap. No positive state was found to be stable in the gap. No negative state was found to be stable in the gap (though the crossing (0/−1) lies only 0.08 eV inside the conduction band).", "Counting from the valence-band top, the study from r²SCAN+rVV10's energies, in HSE06's gap of 1.3 eV, has no level in the gap.", "At a charge of 0, it has 4 Al at 2.03 Å, where Sb had 4 Al at 2.62 Å.", "The defect's own relaxation in DD-RSH-CAM gained 0.02 eV at +2, 0.00 eV at 0, 0.01 eV at −1 and 0.01 eV at −2."]}, "run_times": ["HSE06 single point, with a search for lower states, in our DFT code (48 atoms): 434 s on 8 vCPUs (Intel Xeon).", "HSE06 relaxation, with a search for lower states, in our DFT code, 5 runs (48 atoms): 131 to 580 s each on 8 vCPUs (AMD EPYC).", "HSE06 band edges of the host in our DFT code, 2 runs (4 atoms): 21 s each on 16 vCPUs (Intel Xeon).", "HSE06 relaxation of the host's own cell in our DFT code (4 atoms): 9 s on 8 vCPUs (AMD EPYC).", "DD-RSH-CAM single point, with a search for lower states, in our DFT code (48 atoms): 537 s on 8 vCPUs (Intel Xeon).", "DD-RSH-CAM relaxation, with a search for lower states, in our DFT code, 5 runs (48 atoms): 420 to 2,431 s each on 8 vCPUs (Intel Xeon).", "DD-RSH-CAM band edges of the host in our DFT code, 2 runs (4 atoms): 25 to 28 s each on 16 vCPUs (Intel Xeon).", "DD-RSH-CAM relaxation of the host's own cell in our DFT code (4 atoms): 16 s on 8 vCPUs (Intel Xeon).", "HSE06 single point of a reference in our DFT code, 2 runs (2 atoms): 8 to 39 s each on 8 vCPUs (AMD EPYC).", "r²SCAN+rVV10 single point, with a search for lower states, in our DFT code, 2 runs (48 atoms): 52 to 68 s each on 8 vCPUs (AMD EPYC, Intel Xeon).", "r²SCAN+rVV10 single point of a reference in our DFT code, 2 runs (2 atoms): 3 to 4 s each on 8 vCPUs (AMD EPYC)."]}